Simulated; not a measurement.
{"formula": "Er2Ge2O7", "space_group": "P4_12_12", "property": "doping limits", "method": {"name": "r²SCAN supercells of the charged native defects, at one k-point, corrected for their size, and set against HSE06's band edges", "program": "VASP 6.6.1, with our DFT code for the band edges and the permittivity, and pydefect 0.10.1 for the correction", "known_error": "Where two crystals' limits differed by 0.75 eV or more, the one with the lower value had reached the higher measured carrier density in 26 of 26 p-type pairs, mostly against three oxides, and 36 of 47 n-type ones, and in wide gaps the limits can be too hopeful by 0.7 eV or more."}, "notes": ["The limits are from vacancies of Er, Ge and O; the vacancy of a whole Ge₂O₇ ion; interstitial Er, Ge and O; the antisites O on Er, O on Ge, Er on O, Ge on O, Ge on Er and Er on Ge. Of the sites of O, only three were calculated. Net charges are in brackets, with any spin. With its electrons paired, each is taken at its usual charges, or, if it has none, at growing charges of both signs, up to one that is too great for it, and beyond 4 only as far as its ions' full charges lead. Unpaired electrons are tried where one of those states has a level for them. A listed state needn't be the defect's stable one anywhere in the gap, and at a high charge may include carriers that the host traps beside it. No molecular ion was calculated as an interstitial. The supercell has 88 atoms, and its images lie 9.6 Å apart. There, at one mean-value k-point, away from Γ, VASP relaxed 112 defect structures with PBEsol, and then, with r²SCAN, each defect's best at each charge that it held. A relaxation stops, often at its first step in the second functional, once it is predicted to gain under 4 meV more in the first or 8 meV in the second, and that gain is counted. One that runs out of steps may have up to 50 meV left. The size correction (after Kumagai and Oba) uses a static permittivity of 10.1 to 11.7 by axis.", "A limit is the Fermi level at which the first of these native defects costs nothing, and says nothing of whether a dopant dissolves or is shallow.", "The remaining notes are on the crystal's structure and ground state.", "A real form can lie above another if it is made at high pressure or temperature. DFT can also misrank two forms, as r²SCAN puts rutile above anatase, and hcp Co above bcc.", "Er is calculated as trivalent, with its 4f electrons held in the core, so their moment and levels are left out. Its PAW file is pslibrary's, regenerated with an added f projector that was set by agreement with VASP.", "The gap in r²SCAN is usually too narrow, but the 4f levels that are left out, above all Pr's and Tb's, can really lie inside a wide gap, and make the real one narrower still."], "caution": "Some of these results are doubtful; see the notes after them.", "structure": {"cell": {"a": 6.754, "c": 12.304}, "sites": [["Er", "8b", 0.1265, 0.3546, 0.1145], ["Ge", "8b", 0.1005, 0.151, 0.6315], ["O", "4a", 0.8041, 0.8041, 0], ["O", "8b", 0.0342, 0.0778, 0.872], ["O", "8b", 0.0645, 0.6623, 0.179], ["O", "8b", 0.1432, 0.3192, 0.2942]], "relaxed_in": "r²SCAN", "starting_structure": "a measured one from the Crystallography Open Database"}, "values": {"host_band_gap_eV": 5.77, "p_type_limit_above_valence_band_eV": 1.36, "n_type_limit_below_conduction_band_eV": 0.85, "growth_for_these_limits": "the best for each doping"}, "ground_state": {"method": "r²SCAN", "program": "our DFT code", "energy_above_hull_meV_per_atom": 16, "magnetic_order_without_4f_moments": "none"}, "notes_on_the_results": {"notes": ["Aligned by the mean electrostatic potential, HSE06's valence-band top lies 0.79 eV below r²SCAN's, and its conduction-band bottom 0.34 eV above r²SCAN's, whose gap is 4.65 eV with the supercell's settings. The 4f electrons of Er are held in the core, so any band edge, level or trapping that they would bring is left out. The chemical potentials are bounded by the crystal's competing phases, calculated in our DFT code with r²SCAN at 0 K, and by O₂ at 1000 K and 1 bar, with free energies from CODATA and the NIST-JANAF tables. Any lower form of its own formula is ignored.", "p-type limit: 1.36 eV, counted from the valence-band top into the gap. With the Fermi level there, the O vacancy (2+) costs nothing. This is in the growth that favours p-type doping most, with chemical potentials, counted from the elements at 0 K, of −8.33 eV for Er, −3.69 eV for Ge and −1.10 eV for O, in equilibrium with O₂ gas at 1000 K and 1 bar and solid Er₂GeO₅ (structure by analogy).", "In that growth, with the Fermi level at the valence-band top, the formation energies, in the order in which the donors would pin it, are −2.71 eV for the O vacancy (2+), −3.76 eV for interstitial Ge (4+), −3.67 eV for interstitial Er (4+, spin 1/2), −2.64 eV for interstitial Er (3+), −4.81 eV for Ge on O (6+), −4.31 eV for the Ge₂O₇ vacancy (6+), −3.51 eV for Ge on O (5+, spin 1/2), −2.58 eV for Ge on O (4+), −1.49 eV for Er on O (4+, spin 1/2), −0.71 eV for interstitial Ge (3+, spin 1/2), −1.14 eV for the Ge₂O₇ vacancy (5+, spin 1/2), 0.25 eV for Ge on O (3+, spin 1/2), 0.29 eV for Er on O (3+), 0.31 eV for Ge on Er (+), 1.53 eV for interstitial Ge (2+), 0.89 eV for the O vacancy (+, spin 1/2), 2.67 eV for Ge on O (2+), 4.24 eV for O on Ge (3+, spin 1/2), 3.82 eV for Er on O (2+, spin 1/2), 4.63 eV for O on Ge (2+), 5.90 eV for O on Ge (+, spin 1/2), 6.02 eV for interstitial Ge (+, spin 1/2), 6.88 eV for Er on O (+), 7.08 eV for O on Er (+, spin 1) and 7.16 eV for Ge on O (+, spin 1/2). For a lower form of Er on O (3+) and Er on O (5+) there is only a rough estimate from PBEsol, by which each would pin the Fermi level later. Around the O vacancy (2+), one Ge atom nearby moves 1.0 Å away from the site, and then has 4 O at 1.73 to 1.90 Å.", "n-type limit: 0.85 eV, counted from the conduction-band bottom into the gap. With the Fermi level there, interstitial O (2−) costs nothing. This is in the growth that favours n-type doping most, with chemical potentials, counted from the elements at 0 K, of −5.56 eV for Er, 0.00 eV for Ge and −2.95 eV for O, in equilibrium with elemental Ge and solid Er₂GeO₅ (structure by analogy). The limit depends on how stable solid Er₂GeO₅ really is, for which only a predicted structure was used.", "In that growth, with the Fermi level at the conduction-band bottom, the formation energies, in the order in which the acceptors would pin it, are −1.71 eV for interstitial O (2−), −1.13 eV for the Er vacancy (3−), −1.05 eV for O on Er (5−), −0.77 eV for the Ge vacancy (4−), −0.58 eV for O on Ge (6−), −0.06 eV for Er on Ge (−), 1.35 eV for O on Ge (5−, spin 1/2), 1.22 eV for O on Er (4−, spin 1/2), 1.32 eV for Ge on O (4−), 0.47 eV for Ge on Er (−), 2.02 eV for O on Ge (4−), 1.74 eV for the Ge vacancy (3−, spin 1/2), 2.02 eV for Ge on O (3−, spin 1/2), 2.90 eV for O on Er (3−), 2.30 eV for the Er vacancy (2−, spin 1/2), 1.38 eV for interstitial O (−, spin 1/2), 2.82 eV for Ge on O (2−), 4.40 eV for O on Ge (3−, spin 1/2), 5.65 eV for O on Er (2−, spin 1/2), 6.94 eV for O on Ge (2−), 4.04 eV for Ge on O (−, spin 1/2), 4.67 eV for Er on O (−), 8.56 eV for O on Er (−) and 9.38 eV for O on Ge (−, spin 1/2). For Er on O (3−) there is only a rough estimate from PBEsol, by which it would pin the Fermi level later. Interstitial O (2−) has 2 Ge at 1.86 to 1.92 Å and 1 Er at 2.51 Å, and one O atom has moved 1.2 Å away from it.", "HSE06 often falls short in a gap this wide. DD-RSH-CAM, a hybrid whose exact exchange follows the crystal's screening in r²SCAN, puts the band edges 7.6 eV apart, by our DFT code and without spin–orbit coupling. In oxides that is often 0.5 eV or more too wide. With its edges in place of HSE06's, the same defects would give a p-type limit of 2.64 eV and an n-type limit of 1.35 eV. In our tests on four oxides and nitrides, published n-type limits lay within about 0.2 eV of DD-RSH-CAM's, and three p-type ones between the two hybrids'.", "O on Er (3+), O on Er (2+) and O on Ge (4+) are left out, since each doesn't hold that charge here, and takes electrons from the valence band or from distant atoms. Whether a defect holds a charge was tested only in PBEsol or r²SCAN, so a state that is left out might be held with the Fermi level between r²SCAN's band edge and HSE06's. One of the runs for Er on O (5+) gave no usable energy, so a cheaper form may have been missed.", "The remaining notes are on the crystal's structure and ground state.", "The crystal lies 16 meV per atom above another structure of this formula, one built by analogy with a form of Ho₂Ge₂O₇, in space group Fd-3m."]}, "run_times": {"this_property": ["Our DFT code, r²SCAN single point (44 atoms, 16 k-points): 27 s on 4 vCPUs (Intel Xeon).", "Our DFT code, HSE06 single point (44 atoms, 8 k-points): 1.7 min on 16 vCPUs (Intel Xeon).", "Our DFT code, r²SCAN single point with band energies (44 atoms, 75 k-points, bands at 4 k-points): 20 s on 16 vCPUs (Intel Xeon).", "Our DFT code, r²SCAN DFPT Γ-point phonons, permittivity and Born charges with their ground state (44 atoms, 16 k-points, 72-point k-mesh for the field's response in a reduced basis): 38 min on 16 vCPUs (Intel Xeon).", "pydefect, finite-size charge corrections, 161 runs: 2 to 4 s each on 4 vCPUs, summing to 6.5 min.", "Our DFT code, r²SCAN DFPT permittivity and Born charges with their ground state (44 atoms, 16 k-points, 72-point k-mesh for the field's response in a reduced basis): 13 min on 16 vCPUs (Intel Xeon).", "Our DFT code, RPA@r²SCAN dielectric matrix at one q-point with its ground state (44 atoms, 2 k-points, 2,341 empty bands, 100 eV screening cutoff): 3.9 min on 16 vCPUs (Intel Xeon).", "Our DFT code, DD-RSH-CAM single point (44 atoms, 8 k-points): 2.9 min on 16 vCPUs (Intel Xeon).", "Its runs, timed or not, include those on the perfect crystal, and any on an element, but not those behind its hull of competing phases."]}}